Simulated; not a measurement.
{"reaction": "[CrO₂F(OH)] + 2 H₂O + 3 H⁺ + 3 e⁻ ⇌ [CrF(OH)₂(H₂O)₃]", "what": "Reduction of Cr(VI) with 1 × fluoride, at a net charge of 0, to Cr(III), with a proton for each electron", "ligand": {"name": "fluoride", "as_a_neutral_molecule": "HF", "SMILES_without_its_movable_protons,_and_with_its_donors_numbered": "[F-:1]"}, "about": "An equilibrium in water at 25 °C and infinite dilution, of the sort that decides what wet etches, cleans and polishes dissolve and keep in solution. A complex here has one central atom, and is given in its lowest form found, with whatever number of bound waters that has. Ions and ligands are crossed to fill series, so many of these species would really precipitate, polymerise or react further, or form too slowly to be seen, and none of that is considered.", "series": ["Reduction of M(VI) with 1 × fluoride, at a net charge of 0, to M(III), with a proton for each electron", "Reduction of Cr(VI) with 1 × L, at a net charge of 0, to Cr(III), with a proton for each electron", "Reduction of Cr(VI) with n × fluoride, at a net charge of 0, to Cr(III), with a proton for each electron", "Reduction of Cr(VI) with 1 × fluoride, at a net charge of q, to Cr(III), with a proton for each electron"], "method": {"solvent": "There are two models of the water, both inside a continuum. The fuller one gives each solute 12 explicit outer waters, beyond any that are bound to its centre. The other has no outer waters. The continuum has no hydrogen bonds, and hydrates small or highly charged ions too weakly, so without outer waters a reaction that neutralises charge is often too favourable by many powers of ten.", "structures": "The learned potential OrbMol-v2, with a cheap continuum and corrections from DFT, searched the number of bound waters, the donors, the protons' places, the shape and the conformation. The lowest forms were then relaxed in B3LYP-D4 by PySCF, in C-PCM water with SMD's radii, with def2-SVP on H to F, def2-TZVP on heavier atoms (less the main groups' f functions), and diffuse functions on N, chalcogens and halogens. They were ranked by their free energy in ωB97M-V, the main method, less 8 kJ/mol for each bound water, which is our estimate of its gain from outer waters. The lowest was given outer waters, as were any close second and any likely form with one or two more bound waters, which may last only among outer ones. The lowest of those was then taken, by that method and the potential's vibrations, or by DFT's own where those were in doubt. It's used in every method. The model with no outer waters uses the form from which that cluster was begun, which needn't be its own lowest. Except under its clusters, a species is described below as it is with no outer waters.", "outer_waters": "The learned potential searched about 250 arrangements of the outer waters on that form, and B3LYP-D4 relaxed the whole of the likeliest cluster in which the solute keeps its protons and ligands. Its vibrations are from one-sided differences of DFT's forces, less the potential's estimate of their anharmonic error. A solute X has the chemical potential of X(H₂O)₁₂, less that of (H₂O)₁₂ at a twelfth of the liquid's concentration. One minimum so stands for the liquid's many arrangements. Bound waters may come off as it relaxes, which leaves more than 12 outer ones, and those further ones are subtracted at water's own chemical potential. The solute's conformation isn't searched again among the waters, so it may keep an inner hydrogen bond that they would really open. A free ligand, or an ion with only water's ligands, usually has the mean of two or three independent searches. Any CCSD(T) value with outer waters is ωB97M-V's, plus what CCSD(T) changes in the reaction without them, in which each proton is for this counted as H₃O⁺ less H₂O. There is none if a species has another form among the waters.", "free_energies": "All methods share the terms for nuclear motion: a rigid rotor with B3LYP-D4's unscaled harmonic vibrations, from differences of its forces, with Grimme's free-rotor entropy for modes under about 100 cm⁻¹. Small imaginary wavenumbers, which waters' nearly free turns often give, count as real. The terms include the spin's multiplicity and the symmetry number, which for a complex and its clusters is that of its donors on the nearest ideal polyhedron, halved if it's chiral and its ligand isn't. A linear complex has the whole molecule's, if that is larger. Other forms, conformers and orbital degeneracy aren't counted. Solutes are at 1 mol/L, and water is the pure liquid.", "stand_ins": "So it searched again, with a closed-shell element standing in for the centre, for the outer waters of [CrO₂F(OH)]. DFT relaxed both results with the real element, and the second was taken if it was clearly lower or a new form.", "energies": "Final energies are single points by PySCF, in the def2-TZVPD basis with density fitting, in SMD's continuum of water at 25 °C, with SMD18's radii for Br and I and at least 2 Å for each metal. Elements past Kr have def2's scalar-relativistic core potentials, and there is no other relativity, no spin–orbit coupling and no counterpoise correction. The second continuum is C-PCM, with 1.2 times the van der Waals radii (1.32 Å for H, and at least 2.4 Å for metals) and no surface tensions. The values in a vacuum are on the same structures. There most ions with two or more negative charges don't bind their last electrons, which only the basis holds in. Open shells are unrestricted. Several fillings of the centre's open shell were tried where its levels lie close.", "water": "With outer waters, a water molecule's chemical potential is the step from (H₂O)₁₂ to (H₂O)₁₃, by the means of about 16 searches of each. Without them, it's that of one molecule in the continuum, at 55.34 mol/L.", "electrons": "The electron is at the standard hydrogen electrode, with H₂ gas at 1 bar calculated in the same method.", "properties": "Charges, spins and Wiberg's bond orders are of ωB97M-V's orbitals in SMD, in intrinsic atomic orbitals that are built on the free atoms' Hartree–Fock orbitals. The frontier levels are that calculation's too, where the lowest empty one is often a diffuse state, and the dipole is about the centre of mass.", "tests": "Of 464 species that were searched again with twice the starts, 13 came out over 14 kJ/mol lower with outer waters, which is 2.5 powers of ten in a constant, and 13 as much higher. The largest fall was 25 kJ/mol. Of 925 searches of outer waters on ions that had several, 1 ended over 25 kJ/mol above their middle one, or the lower of two. Such a stray is left out, but wouldn't be noticed in a complex with a ligand, which nearly always has only one. In 189 reactions with no outer waters, ωB97M-V/def2-QZVPPD was 2.9 kJ/mol from the main method on average (4.2% of their free energies' mean size). In 189 reactions with no outer waters, ωB97M-V by Psi4 was 0.9 kJ/mol from the main method on average (1.3% of their free energies' mean size).", "runs": "The runs below include those on rival forms, whose warnings needn't apply to the forms that are used."}, "no_value_with_outer_waters": "No cluster of [CrO₂F(OH)] lasted in DFT: in 5 attempts, a hydroxide or hydronium ion split off.", "results": [{"model": "with no outer waters", "equation": "[CrO₂F(OH)] + 2 H₂O + 3 H⁺ + 3 e⁻ ⇌ [CrF(OH)₂(H₂O)₃]", "known_error": "Against 76 potentials that were measured, or follow from measured constants, ωB97M-V's values with no outer waters were 0.47 V off on average (83% of their mean size), with a mean error of +0.43. The other methods' average misses were: PBE0-D3(BJ) 0.36, r²SCAN-D4 0.27, LC-ωPBE-D3(BJ) 0.44, CCSD(T) 0.29 (on 12). Between like-charged cases that differ only in the ion or the ligand, the 104 changes were off by 29% of their measured mean size, and 99% of the 83 of 0.2 V or more had the right sign. Within one oxidation state, the 46 changes were off by 18% of their measured mean size, and 100% of the 35 of 0.2 V or more had the right sign. The check of ωB97M-V, whose marks were 0.3 V, 50% and 85%, was missed. For the 4 with this case's charges, the mean error was +0.25. For the 2 with this ion, the mean error was +0.24. Too few have this ligand to give an error for those.", "standard potential against the hydrogen electrode, in V": {"ωB97M-V": 1.5, "PBE0-D3(BJ)": 1.32, "r²SCAN-D4": 0.81, "LC-ωPBE-D3(BJ)": 1.39}, "agreement": "The 4 methods agree in sign, and span 0.69, or 46% of ωB97M-V's value. They share the structures and the model of the water, whose errors aren't in that spread.", "in_another_continuum": {"ωB97M-V in C-PCM": 1.45}}], "change_per_unit_of_pH_V": -0.059, "free_energy's_parts_kJ_per_mol, with H₂ as the reductant": {"ωB97M-V energy in a vacuum": -505.5, "ωB97M-V SMD solvation": -61.3, "B3LYP-D4 nuclear motion, with spin and symmetry": 133.6, "total with no outer waters": -433.2}, "species": [{"species": "[CrO₂F(OH)]", "spin": "singlet", "coordination_number": 4, "shape": "tetrahedral", "bonds_to_the_centre": [{"donor": "F", "B3LYP-D4_lengths_Å": [1.74], "ωB97M-V_bond_orders": [0.64]}, {"donor": "O", "B3LYP-D4_lengths_Å": [1.556, 1.559], "ωB97M-V_bond_orders": [1.85, 1.83]}, {"donor": "OH", "B3LYP-D4_lengths_Å": [1.725], "ωB97M-V_bond_orders": [0.94]}], "ωB97M-V_charges_e": {"Cr": 1.55, "F": -0.49, "OH": -0.23, "O, on average": -0.41}, "most_positive_proton": {"on": "O", "ωB97M-V_charge_e": 0.445, "B3LYP-D4_bond_length_Å": 0.98}, "ωB97M-V_levels_eV": {"highest filled": -12.157, "lowest empty": -1.9}, "ωB97M-V_dipole_D": 3.53, "ωB97M-V_SMD_solvation_energy_kJ_per_mol": -34.5, "B3LYP-D4_zero_point_energy_kJ_per_mol": 59.3, "symmetry_number": 1, "searched": {"relaxations by the learned potential": 132, "constitutions ranked by DFT": 2, "forms that DFT began to relax": 6}, "B3LYP-D4_harmonic_wavenumbers_cm⁻¹": "216 261 289 314 380 408 687 756 794 1070 1079 3665", "B3LYP-D4_atoms_Å": "Cr 0.000 0.000 0.000; F 0.361 0.608 1.590; O 1.450 -0.106 -0.927; O -0.967 0.986 -0.724; O -0.672 -1.398 0.130; H 1.916 -0.969 -0.920"}, {"species": "[CrF(OH)₂(H₂O)₃]", "spin": "quartet", "spins_tried": ["quartet"], "ωB97M-V_⟨S²⟩": 3.767, "coordination_number": 6, "shape": "octahedral", "opposite_each_other": ["F and OH", "H₂O and H₂O", "H₂O and OH"], "bonds_to_the_centre": [{"donor": "F", "B3LYP-D4_lengths_Å": [1.908], "ωB97M-V_bond_orders": [0.41]}, {"donor": "OH", "B3LYP-D4_lengths_Å": [1.898, 1.916], "ωB97M-V_bond_orders": [0.61, 0.55]}, {"donor": "H₂O", "B3LYP-D4_lengths_Å": [2.075, 2.075, 2.13], "ωB97M-V_bond_orders": [0.29, 0.29, 0.22]}], "ωB97M-V_charges_e": {"Cr": 1.54, "F": -0.73, "H₂O, on average": 0.15, "OH, on average": -0.63}, "ωB97M-V_spin_on_the_centre": 2.86, "most_positive_proton": {"on": "O", "ωB97M-V_charge_e": 0.436, "B3LYP-D4_bond_length_Å": 0.972}, "ωB97M-V_levels_eV": {"highest filled": -9.505, "lowest empty": 0.598}, "ωB97M-V_dipole_D": 3.29, "ωB97M-V_SMD_solvation_energy_kJ_per_mol": -157.4, "B3LYP-D4_zero_point_energy_kJ_per_mol": 267.5, "symmetry_number": 1, "searched": {"relaxations by the learned potential": 132, "constitutions ranked by DFT": 4, "forms that DFT began to relax": 7}, "B3LYP-D4_harmonic_wavenumbers_cm⁻¹": "39 66 76 134 151 155 167 180 186 199 212 221 226 236 312 347 380 462 469 517 519 521 559 622 652 678 701 760 1574 1578 1579 3734 3737 3746 3791 3807 3808 3810 3821", "B3LYP-D4_atoms_Å": "Cr 0.000 0.000 0.000; F -1.746 0.084 0.765; O -0.763 -1.204 -1.508; O 1.787 -0.274 -0.634; O -0.222 1.590 -1.012; O 0.707 1.017 1.664; O 0.307 -1.778 1.132; H 2.071 0.408 -1.260; H -0.160 -1.288 -2.266; H 1.000 -2.361 0.781; H 1.555 1.468 1.512; H -1.110 1.953 -0.873; H -1.608 -0.898 -1.878; H 0.102 1.698 2.002; H -0.479 -2.338 1.239", "its_clusters_with_outer_waters": [{"hydrogen_bonds_given_to_the_outer_waters": 7, "hydrogen_bonds_taken_from_them": 6, "ωB97M-V_charge_on_them_e": -0.02, "B3LYP-D4_bonds_to_the_centre_Å": {"F": [1.919], "OH": [1.938, 1.954], "H₂O": [2.016, 2.072, 2.099]}, "ωB97M-V_chemical_potential_less_that_with_no_outer_waters_kJ_per_mol": -46.5}], "the_first_cluster's_B3LYP-D4_atoms_Å": "Cr 0.000 0.000 0.000; F -1.441 -0.330 1.224; O -1.077 -1.074 -1.446; O 1.466 0.212 -1.274; O -0.738 1.686 -0.608; O 1.049 0.852 1.496; O 0.789 -1.824 0.586; H 1.408 1.070 -1.720; H -0.444 -1.459 -2.104; H 1.603 -2.145 0.109; H 1.859 1.365 1.217; H -1.378 2.101 0.004; H -1.671 -0.467 -1.957; H 0.548 1.468 2.113; H 0.116 -2.543 0.492; O 3.150 2.326 0.700; H 3.612 1.644 0.170; H 2.574 2.819 0.070; O 2.949 -2.700 -0.789; H 2.490 -2.619 -1.651; H 3.499 -1.888 -0.738; O 3.995 -0.051 -0.675; H 4.504 0.120 -1.482; H 3.027 0.061 -0.938; O -0.562 4.648 1.339; H 0.074 4.407 0.630; H -1.407 4.234 1.053; O -1.341 -3.458 0.090; H -1.558 -2.771 -0.572; H -1.175 -4.262 -0.426; O 1.136 -1.855 -2.844; H 1.251 -1.692 -3.792; H 1.369 -0.994 -2.378; O 1.106 3.579 -0.674; H 0.412 2.852 -0.729; H 1.118 4.006 -1.543; O -0.194 2.541 3.123; H -1.102 2.170 3.181; H -0.288 3.344 2.555; O -2.855 3.175 0.809; H -2.972 2.536 1.545; H -3.493 2.914 0.106; O -2.410 1.041 -2.499; H -1.725 1.420 -1.858; H -2.143 1.329 -3.386; O -2.663 1.299 2.826; H -3.283 0.859 3.425; H -2.258 0.591 2.258; O -4.487 2.410 -1.304; H -5.185 1.783 -1.059; H -3.826 1.875 -1.808"}], "run_times": ["a search by a learned potential (OrbMol-v2, with a cheap continuum), with single points and forces by B3LYP-D4 in C-PCM water in PySCF, 2 runs (9 to 15 atoms): 76 to 167 s each on 8 vCPUs (AMD EPYC, Intel Xeon).", "relaxation of the likeliest forms by B3LYP-D4 in C-PCM water, in PySCF, 2 runs (3 to 9 atoms): 17 to 172 s each on 4 vCPUs (AMD EPYC).", "a search by a learned potential (OrbMol-v2, with a cheap continuum), with single points by B3LYP-D4 in C-PCM water in PySCF (3 atoms): 18 s on 8 vCPUs (AMD EPYC).", "vibrations by B3LYP-D4 in C-PCM water, in PySCF, 3 runs (2 to 6 atoms): 5 to 38 s each on 4 vCPUs (AMD EPYC).", "def2-TZVPD single points in PySCF, in four functionals in SMD water, and in ωB97M-V also in C-PCM and a vacuum, 9 runs (2 to 15 atoms): 5 to 421 s each on 4 vCPUs (AMD EPYC, Intel Xeon).", "a search for forms with more bound waters by a learned potential (OrbMol-v2, with a cheap continuum), with single points by B3LYP-D4 in C-PCM water in PySCF (9 atoms): 18 s on 8 vCPUs (AMD EPYC).", "a search of outer waters by a learned potential (OrbMol-v2, with a cheap continuum), 3 runs (42 to 51 atoms): 419 to 835 s each on 32 vCPUs (AMD EPYC, Intel Xeon).", "relaxation with outer waters by B3LYP-D4 in C-PCM water, in PySCF, 5 runs (42 to 51 atoms): 716 to 2,646 s each on 16 vCPUs (AMD EPYC, Intel Xeon).", "a search of outer waters by a learned potential (OrbMol-v2, with a cheap continuum), with a closed-shell stand-in for the centre, 2 runs (42 to 45 atoms): 699 to 1,549 s each on 32 vCPUs (AMD EPYC).", "relaxation of the likeliest forms by B3LYP-D4 in C-PCM water, in PySCF (15 atoms): 573 s on 8 vCPUs (AMD EPYC).", "vibrations by B3LYP-D4 in C-PCM water, in PySCF (15 atoms): 253 s on 16 vCPUs (AMD EPYC).", "vibrations with outer waters by B3LYP-D4 in C-PCM water, in PySCF, 3 runs (51 atoms): 1,356 to 1,631 s each on 32 vCPUs (AMD EPYC, Intel Xeon).", "def2-TZVPD single points in PySCF, in three functionals in SMD water (51 atoms): 1,025 s on 16 vCPUs (AMD EPYC).", "relaxation by B3LYP-D4 in C-PCM water, in PySCF (2 atoms): 17 s on 4 vCPUs (AMD EPYC)."]}